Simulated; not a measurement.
{"formula": "Ba2Ag3In5", "space_group": "Ibam", "property": "orbital make-up of the electronic states", "method": {"name": "r²SCAN, with Löwdin's projections of the states", "program": "our DFT code", "known_error": "In our tests on 61 crystals, our DFT code and VASP agreed within 0.05 eV on a centre and 1 point on a share nine times in ten, but another choice of orbitals often changes a share by 10 to 60% of itself, and typically moves a centre by 0.1 eV, or by 0.3 for an early metal's d and 0.7 for a metal's p."}, "notes": ["Our DFT code projects the states on free atoms' orbitals, made orthogonal by Löwdin's method, and our own script averages over energy, so counts and shares are approximate.", "A shell's centre is the mean energy of the middle 80% of its filled states, over all its element's atoms, and its marks are the means around their 10% and 90% points. Its count includes its share of the bonds, so a formally empty shell has one too.", "Energies are from the Fermi level, and states are counted down to −12 eV, or −17 for Ba 5p, In 5s and In 5p. A shell may have gaps between its marks, so its centre is a mean and needn't be a level. Weight in a distant band can pull a mark far out, and the centre too.", "Densities of states are of both spins, and are converged to about 5%, except beside narrow peaks and in dips. Those at the Fermi level are averaged over about 0.1 eV, so beside a steep edge they take in its tail.", "The rest of the states lies in shells that aren't named, such as most elements' outer s, or in no orbital, as between the atoms. Most metals' empty p shells aren't projected on, so their neighbours' counts and shares take in part of that weight.", "The empty d shell of Ba is projected on for the shares, and not for the counts.", "The d shell of Ba is wide enough to take in part of the neighbours' states, so its weight at the Fermi level can be too high.", "These states are calculated without spin–orbit coupling, which would split Ba 5p and In 5p."], "structure": {"cell": {"a": 11.918, "b": 13.58, "c": 6.816}, "sites": [["Ba", "8j", 0.2471, 0.1275, 0], ["Ag", "4a", 0, 0, 0.25], ["Ag", "8j", 0.1336, 0.3785, 0], ["In", "4b", 0.5, 0, 0.25], ["In", "8g", 0, 0.2568, 0.25], ["In", "8j", 0.1317, 0.8801, 0]], "relaxed_in": "r²SCAN", "starting_structure": "a calculated one from the Alexandria database"}, "values": {"filled_shells": {"Ba 5p": {"electrons_per_atom": 6.0, "centre_eV": -13.77, "lower_mark_eV": -13.9, "upper_mark_eV": -13.5}, "Ag 4d": {"electrons_per_atom": 9.8, "centre_eV": -4.94, "lower_mark_eV": -5.5, "upper_mark_eV": -4.3}, "In 5s": {"electrons_per_atom": 1.3, "centre_eV": -5.34, "lower_mark_eV": -7.7, "upper_mark_eV": -1.7}, "In 5p": {"electrons_per_atom": 2.4, "centre_eV": -2.27, "lower_mark_eV": -6.5, "upper_mark_eV": -0.3}}, "states_at_the_fermi_level_per_eV_per_atom": 0.5, "mean_states_per_eV_per_atom_in_ranges_from_the_fermi_level": {"−1.5 to 0 eV": 0.5, "−0.3 to 0 eV": 0.52, "0 to 0.3 eV": 0.46, "0 to 1.5 eV": 0.37}, "shares_at_the_fermi_level_percent": {"In 5p": 57, "Ba 5d": 26, "In 5s": 5, "Ag 4d": 4, "the rest": 8}, "states_at_the_fermi_level_per_eV_per_atom_of_its_element": {"Ba 5d": 0.64, "Ag 4d": 0.061, "In 5s": 0.055, "In 5p": 0.57}}, "ground_state": {"method": "r²SCAN", "program": "our DFT code", "energy_above_hull_meV_per_atom": 18, "magnetic_order": "none"}, "notes_on_the_results": {"notes": ["Within 1.5 eV of the Fermi level the density of states, per eV and atom and averaged over about 0.1 eV, is highest (0.67) at −0.65 eV. It stays above half of that from −1.93 to +0.72 eV, which reaches beyond those 1.5 eV. Within 1.5 eV of the Fermi level it is lowest (0.26) at +1.35 eV."]}, "run_times": {"this_property": ["Our DFT code, r²SCAN single point with density of states, 2 runs (20 atoms, 6×6×6 k-mesh, 11×11×11 k-mesh for the density of states): 2.7 to 3.1 min each on 16 vCPUs (AMD EPYC).", "Of these, the runs added for the analysis of the shells (methods run: r²SCAN) used 49 vCPU-minutes.", "Of these, the runs added for the analysis of the Fermi level (methods run: r²SCAN) used 43 vCPU-minutes.", "A calculation may also rest on runs that weren't added for it."]}}